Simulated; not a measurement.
{"material": "ZrO2 with Si on 12.5% of the cation sites, with the dopants in quasi-random arrangement 2, stress-free", "series": ["ZrO2 with 4 Si on cation sites, in a cell of 32 formula units, stress-free: the dopants' arrangement changes", "ZrO2 with n Si on cation sites, in a cell of 32 formula units, with the dopants in quasi-random arrangement 2, stress-free: the number n changes", "ZrO2 with 4 X on cation sites, in a cell of 32 formula units, with the dopants in quasi-random arrangement 2, stress-free: the element X changes"], "method": "Plane-wave PAW DFT in our DFT code, with static nuclei, in a neutral periodic cell of 32 formula units, Zr28Si4O64. Structures were searched with the learned potential PET-MAD, which also proposed the steps, and relaxed on r²SCAN+rVV10's forces at the k-point (¼, ¼, ¼). Values in r²SCAN, PBEsol and LDA are each relaxed again in that functional, on its own lattice, and HSE06's are single points on the r²SCAN+rVV10 structures. Energies, gaps and charges are taken on four k-points that include Γ, after a search for lower electronic states, which also tries spin in the main method, and in the others if the gap is narrow. A gap is between the last filled and the first empty level there, a defect's included. The smooth cutoff is centred at 570 eV, or 510 eV in HSE06. The cell's edges are free and its angles held, but for the monoclinic phase's own. The polar phase's long axis is a, its polar and spacer layers alternate along b, and its polar axis is c. Space groups are those of the pure oxides. Each phase was tested for a plateau by relaxing its atoms further, towards 0.001 eV/Å, and then its cell if they moved, and any fall of over 0.5 meV per formula unit was kept. The cations are in one fixed quasi-random arrangement. Coordinations are Hoppe's effective ones, with their weighted bond lengths. The search for the tetragonal phase leans against forms in which Hf and Zr lose their eighth bond, and of two searches for a sevenfold phase, one that keeps it whole is preferred to one that half collapses. Two cells' levels are lined up by the mean electrostatic potential at their O atoms. There is no vibrational, surface or interface energy.", "known_errors": ["The checks against measurements give mean differences, for r²SCAN+rVV10 unless another method is named. Our marks were set beforehand. A value's is in brackets, and changes between compositions or stresses have to be within 50% of their size, with 80% going the right way.", "The polar phase's lattice constants, against measured ones of HfO2 with Ce, Y or Zr and of ZrO2: 0.6% off on 16 values (mark 1%). This met our marks.", "The HSE06 gap, against a film of Hf0.5Zr0.5O2: 6% too high on 1 value (mark 10%). This met our marks.", "The tetragonal phase's energy over the monoclinic's at 0 K, against the heats of that change in hot HfO2 and ZrO2: 28% too high on 2 values (mark 30%); the change is 98% off. This missed our marks.", "Whether the dopants with which one lab found a high remanent polarisation (Y, La, Sr, Ba, Nd, Sm and Er) favour polar over monoclinic HfO2, at 6.25%, more than those with a low one (Al, Ga, In, Mg, Co and Ni): 42 of 42 pairs go the right way. This met our marks. The order within either group wasn't tested.", "Which way HfO2's phases move with more Y, Sr, Ba, Mg or Ce, against experiment: 5 of 6 go the right way. This met our marks. The wrong one is Mg's.", "Other dopants weren't checked, nor the effects of vacancies or strain.", "VASP's r²SCAN+rVV10 differs by 6% on 23 energies (of 36 meV per formula unit on average).", "In undoped crystals, on 33 energies (of 47 meV per formula unit on average), the differences from the RPA are 6% for r²SCAN+rVV10, 33% for r²SCAN, 13% for PBEsol, 35% for LDA and 50% for HSE06.", "A doped cell's stress-free phases are searched twice, the second time harder. So a lower form may remain.", "Another quasi-random arrangement of the dopants changed 84 energies between phases by 24% on average, and 28 meV per formula unit at most."], "doubts": ["Some of these results are doubtful; see the notes after them."], "energy_over_the_polar_phase_meV_per_formula_unit": {"monoclinic (P2₁/c)": {"r²SCAN+rVV10": -16.1, "r²SCAN": -24.2, "PBEsol": -36.7, "LDA": -30.5, "HSE06": -35.9, "methods_agree_on_the_sign": "yes"}, "antipolar orthorhombic (Pbca)": {"r²SCAN+rVV10": 54.8, "r²SCAN": 65.8, "PBEsol": 48.1, "LDA": 36.7, "HSE06": 70.3, "methods_agree_on_the_sign": "yes"}, "tetragonal (P4₂/nmc)": {"r²SCAN+rVV10": -73.1, "r²SCAN": -66.1, "PBEsol": -65.8, "LDA": -81.5, "HSE06": -63.2, "methods_agree_on_the_sign": "yes"}}, "lowest_of_these": {"r²SCAN+rVV10": "tetragonal", "r²SCAN": "tetragonal", "PBEsol": "tetragonal", "LDA": "tetragonal", "HSE06": "tetragonal"}, "phases": {"polar orthorhombic (Pca2₁)": {"search": "PET-MAD relaxed 67 starts, of which 48 kept this phase, and r²SCAN+rVV10 refined 4.", "r²SCAN+rVV10": {"a_b_c_A": [5.292, 5.031, 5.064], "volume_per_cation_site_A3": 33.71, "by_element": {"Si": {"coordination": 4.4, "bond_A": 1.7, "bader_charge_e": 3.31}, "Zr": {"coordination": 6.3, "bond_A": 2.127, "bader_charge_e": 2.69}, "O": {"coordination": 2.7, "bond_A": 2.024, "bader_charge_e": -1.38}}, "mean_anion_shifts_from_fluorite_A": {"tetragonal_along_a": 0.396, "polar_along_c": 0.173, "antipolar_along_c": 0.246}, "rms_shift_from_the_pure_phase_A": 0.33}, "r²SCAN": {"a_b_c_A": [5.316, 5.044, 5.076]}, "PBEsol": {"a_b_c_A": [5.278, 5.023, 5.053]}, "LDA": {"a_b_c_A": [5.219, 4.985, 5.015]}, "gap_eV": {"r²SCAN+rVV10": 4.32, "r²SCAN": 4.35, "PBEsol": 3.81, "LDA": 3.8, "HSE06": 5.45}}, "monoclinic (P2₁/c)": {"search": "PET-MAD relaxed 51 starts, of which 44 kept this phase, and r²SCAN+rVV10 refined 3.", "r²SCAN+rVV10": {"a_b_c_A": [5.335, 5.103, 5.102], "angles_deg": [90.0, 90.0, 98.8], "volume_per_cation_site_A3": 34.31, "by_element": {"Si": {"coordination": 4.8, "bond_A": 1.753, "bader_charge_e": 3.3}, "Zr": {"coordination": 6.3, "bond_A": 2.121, "bader_charge_e": 2.68}, "O": {"coordination": 2.8, "bond_A": 2.033, "bader_charge_e": -1.38}}}, "r²SCAN": {"a_b_c_A": [5.351, 5.118, 5.117], "angles_deg": [90.0, 90.0, 99.0]}, "PBEsol": {"a_b_c_A": [5.317, 5.093, 5.111], "angles_deg": [90.0, 90.0, 99.3]}, "LDA": {"a_b_c_A": [5.263, 5.05, 5.072], "angles_deg": [90.0, 90.0, 99.1]}, "gap_eV": {"r²SCAN+rVV10": 3.9, "r²SCAN": 3.88, "PBEsol": 3.42, "LDA": 3.44, "HSE06": 5.03}, "last_filled_and_first_empty_levels'_shifts_from_the_polar_phase_eV": {"HSE06": [0.36, -0.06]}}, "antipolar orthorhombic (Pbca)": {"search": "PET-MAD relaxed 83 starts, of which 66 kept this phase, and r²SCAN+rVV10 refined 6.", "r²SCAN+rVV10": {"a_b_c_A": [5.169, 5.016, 5.083], "volume_per_cation_site_A3": 32.94, "by_element": {"Si": {"coordination": 4.6, "bond_A": 1.738, "bader_charge_e": 3.29}, "Zr": {"coordination": 6.6, "bond_A": 2.139, "bader_charge_e": 2.69}, "O": {"coordination": 2.9, "bond_A": 2.041, "bader_charge_e": -1.38}}}, "r²SCAN": {"a_b_c_A": [5.181, 5.031, 5.098]}, "PBEsol": {"a_b_c_A": [5.158, 5.005, 5.071]}, "LDA": {"a_b_c_A": [5.111, 4.96, 5.026]}, "gap_eV": {"r²SCAN+rVV10": 3.74, "r²SCAN": 3.77, "PBEsol": 3.24, "LDA": 3.19, "HSE06": 4.88}, "last_filled_and_first_empty_levels'_shifts_from_the_polar_phase_eV": {"HSE06": [0.39, -0.18]}}, "tetragonal (P4₂/nmc)": {"search": "PET-MAD relaxed 59 starts, of which 59 kept this phase, and r²SCAN+rVV10 refined 5.", "r²SCAN+rVV10": {"a_b_c_A": [5.198, 5.038, 5.069], "volume_per_cation_site_A3": 33.18, "by_element": {"Si": {"coordination": 4.2, "bond_A": 1.688, "bader_charge_e": 3.31}, "Zr": {"coordination": 6.4, "bond_A": 2.137, "bader_charge_e": 2.7}, "O": {"coordination": 2.7, "bond_A": 2.022, "bader_charge_e": -1.39}}, "rms_shift_from_the_pure_phase_A": 0.3, "share_of_Hf_and_Zr_with_eight_bonds_of_those_that_vacancies_allow": 0.75}, "r²SCAN": {"a_b_c_A": [5.225, 5.049, 5.078]}, "PBEsol": {"a_b_c_A": [5.18, 5.028, 5.059]}, "LDA": {"a_b_c_A": [5.114, 4.991, 5.026]}, "gap_eV": {"r²SCAN+rVV10": 4.29, "r²SCAN": 4.3, "PBEsol": 3.8, "LDA": 3.82, "HSE06": 5.46}, "last_filled_and_first_empty_levels'_shifts_from_the_polar_phase_eV": {"HSE06": [-0.01, 0.0]}}, "non-polar orthorhombic (Pbcn)": {"search": "PET-MAD relaxed 27 starts, of which 0 kept this phase, and r²SCAN+rVV10 refined 2.", "not_found": "In r²SCAN+rVV10 it relaxed to a structure nearer to the tetragonal phase. It ended 0.29 Å rms from the pure tetragonal phase, with 2 atoms over 0.7 Å from its sites, and 12% of the way to the polar phase. That end lies at -43.5 meV per formula unit from the polar phase."}}, "r²SCAN+rVV10_structure_of_the_polar_phase": {"cell_A": [[10.584, 0.0, 0.0], [0.0, 10.062, 0.0], [0.0, 0.0, 10.128]], "fractional_positions": {"Si": "0.0147 0.0096 0.0217; 0.9668 0.2646 0.2849; 0.2304 0.9529 0.7591; 0.1958 0.4349 0.2298", "Zr": "0.0247 0.0329 0.4912; 0.9824 0.2401 0.7485; 0.0133 0.5002 0.0063; 0.0148 0.5278 0.5106; 0.9878 0.7543 0.2663; 0.0029 0.7691 0.7718; 0.2387 0.0055 0.2375; 0.2489 0.2161 0.9716; 0.2676 0.2533 0.4885; 0.2316 0.5087 0.7493; 0.2704 0.7196 0.0103; 0.2708 0.7475 0.4909; 0.5162 0.9933 0.0010; 0.5147 0.0159 0.4896; 0.4828 0.2461 0.2363; 0.4829 0.2487 0.7348; 0.5167 0.4982 0.9897; 0.5127 0.5152 0.4946; 0.4904 0.7362 0.2497; 0.4911 0.7461 0.7484; 0.7413 0.0126 0.2430; 0.7295 0.0135 0.7447; 0.7705 0.2487 0.0075; 0.7619 0.2502 0.4984; 0.7447 0.5131 0.2557; 0.7437 0.5156 0.7504; 0.7703 0.7502 0.0072; 0.7688 0.7591 0.5108", "O": "0.1421 0.1004 0.0948; 0.0948 0.1639 0.3399; 0.1245 0.1764 0.6019; 0.0597 0.1110 0.8876; 0.0618 0.3582 0.1806; 0.1872 0.4225 0.3905; 0.0695 0.4177 0.6704; 0.1670 0.3822 0.9083; 0.1686 0.5731 0.1442; 0.1096 0.6653 0.3940; 0.1453 0.6596 0.6397; 0.1121 0.6308 0.8954; 0.0710 0.8865 0.1400; 0.1762 0.9196 0.4100; 0.0946 0.9339 0.6723; 0.1841 0.8602 0.8821; 0.3857 0.1101 0.1007; 0.3564 0.1188 0.3542; 0.3980 0.1346 0.5949; 0.3010 0.0857 0.8235; 0.3068 0.3443 0.1657; 0.4375 0.3514 0.4087; 0.3230 0.3635 0.6528; 0.4203 0.3288 0.9160; 0.4140 0.6170 0.1111; 0.3741 0.6189 0.3761; 0.3909 0.6245 0.6233; 0.3634 0.5971 0.8733; 0.3213 0.8411 0.1668; 0.4265 0.8589 0.4108; 0.3283 0.8686 0.6660; 0.4273 0.8370 0.9213; 0.6396 0.1390 0.1140; 0.6120 0.1493 0.3628; 0.6388 0.1501 0.6178; 0.5736 0.1172 0.8571; 0.5829 0.4009 0.1646; 0.6837 0.4147 0.4234; 0.5731 0.4131 0.6724; 0.6801 0.4004 0.9157; 0.6539 0.6365 0.1239; 0.6210 0.6489 0.3744; 0.6451 0.6451 0.6255; 0.6137 0.6403 0.8739; 0.5783 0.9039 0.1732; 0.6896 0.9217 0.4228; 0.5777 0.9009 0.6562; 0.6827 0.9016 0.9181; 0.8943 0.0862 0.0989; 0.8695 0.1378 0.3543; 0.8841 0.1106 0.6130; 0.8225 0.1482 0.8494; 0.8372 0.3289 0.1915; 0.9395 0.3602 0.4166; 0.8266 0.3570 0.6606; 0.9232 0.3566 0.9182; 0.9049 0.6044 0.1408; 0.8634 0.6215 0.3869; 0.8968 0.6255 0.6370; 0.8691 0.6250 0.8854; 0.8206 0.8395 0.1842; 0.9292 0.8667 0.4246; 0.8362 0.8549 0.6838; 0.9412 0.8826 0.9338"}}, "notes_on_the_results": {"doubts": ["The cell that is listed as the polar phase is strongly distorted, and lies 28% of the way to the tetragonal phase. The other energies count from it.", "The cell that is listed as the monoclinic phase is strongly distorted, and lies 25% of the way to the polar phase."]}, "run_times": ["one phase's search with PET-MAD, and its r²SCAN+rVV10 relaxations in our DFT code, 5 runs (96 atoms): 239 to 1,203 s each on 4 vCPUs (AMD EPYC).", "one phase's search with PET-MAD, and its r²SCAN+rVV10 relaxations in our DFT code, 5 runs (96 atoms): 470 to 1,011 s each on 8 vCPUs (AMD EPYC, AMD EPYC 9755, Intel Xeon).", "tighter r²SCAN+rVV10 relaxations of the phases in our DFT code, 4 runs (96 atoms): 53 to 119 s each on 8 vCPUs (AMD EPYC, Intel Xeon).", "r²SCAN+rVV10 single points in our DFT code, with a search for lower electronic states and Bader charges (96 atoms): 1,491 s on 8 vCPUs (Intel Xeon).", "the phases, bands and saddle relaxed again in r²SCAN, in our DFT code, with steps from PET-MAD (96 atoms): 292 s on 8 vCPUs (AMD EPYC).", "tighter r²SCAN relaxations of the phases in our DFT code (96 atoms): 252 s on 8 vCPUs (Intel Xeon).", "r²SCAN single points in our DFT code, with a search for lower electronic states (96 atoms): 479 s on 8 vCPUs (Intel Xeon).", "the phases, bands and saddle relaxed again in PBEsol, in our DFT code, with steps from PET-MAD (96 atoms): 902 s on 8 vCPUs (Intel Xeon).", "tighter PBEsol relaxations of the phases in our DFT code (96 atoms): 167 s on 8 vCPUs (Intel Xeon).", "PBEsol single points in our DFT code, with a search for lower electronic states (96 atoms): 313 s on 8 vCPUs (Intel Xeon).", "the phases, bands and saddle relaxed again in LDA, in our DFT code, with steps from PET-MAD (96 atoms): 7,442 s on 8 vCPUs (Intel Xeon).", "tighter LDA relaxations of the phases in our DFT code (96 atoms): 176 s on 8 vCPUs (AMD EPYC).", "LDA single points in our DFT code, with a search for lower electronic states (96 atoms): 143 s on 8 vCPUs (Intel Xeon).", "HSE06 single points in our DFT code, with a search for lower electronic states (96 atoms): 1,350 s on 16 vCPUs (AMD EPYC 9R45)."]}